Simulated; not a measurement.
{"formula": "Mn3Zn2N", "space_group": "P4_132", "property": "orbital make-up of the electronic states", "method": {"name": "r²SCAN, with Löwdin's projections of the states", "program": "our DFT code", "known_error": "In our tests on 61 crystals, our DFT code and VASP agreed within 0.05 eV on a centre and 1 point on a share nine times in ten, but another choice of orbitals often changes a share by 10 to 60% of itself, and typically moves a centre by 0.1 eV, or by 0.3 for an early metal's d and 0.7 for a metal's p."}, "notes": ["Our DFT code projects the states on free atoms' orbitals, made orthogonal by Löwdin's method, and our own script averages over energy, so counts and shares are approximate.", "A shell's centre is the mean energy of the middle 80% of its filled states, over all its element's atoms, and its marks are the means around their 10% and 90% points. Its count includes its share of the bonds, so a formally empty shell has one too.", "What a shell has below the lowest energy that is counted, as in the 2s bands of N, O and F, is left out, so its count can be short.", "In our tests against measurement (in arXiv:1505.05245 and arXiv:2007.11150), r²SCAN put the d states of Zn and Cd 1.6 to 3.2 eV too high.", "Energies are from the Fermi level, and states are counted down to −12 eV, or −17 for Zn 3d. A shell may have gaps between its marks, so its centre is a mean and needn't be a level. Weight in a distant band can pull a mark far out, and the centre too.", "Densities of states are of both spins, and are converged to about 5%, except beside narrow peaks and in dips. Those at the Fermi level are averaged over about 0.1 eV, so beside a steep edge they take in its tail.", "The rest of the states lies in shells that aren't named, such as most elements' outer s, or in no orbital, as between the atoms. Most metals' empty p shells aren't projected on, so their neighbours' counts and shares take in part of that weight.", "The remaining notes are on the crystal's structure and ground state.", "r²SCAN can give a metal moments that are too large, or that the real one lacks, and can choose the wrong order.", "r²SCAN's large moments on Mn made several metals' volumes over 5% too large in our tests."], "caution": "The crystal's structure or ground state is in some doubt; see the notes after the results.", "structure": {"cell": {"a": 6.589}, "sites": [["Mn", "12d", 0.125, 0.2102, 0.4602], ["Zn", "8c", 0.0707, 0.0707, 0.0707], ["N", "4a", 0.375, 0.375, 0.375]], "relaxed_in": "r²SCAN", "starting_structure": "a calculated one from the Alexandria database"}, "values": {"filled_shells": {"Mn 3d": {"electrons_per_atom": 5.7, "centre_eV": -2.96, "lower_mark_eV": -5.6, "upper_mark_eV": -1.0}, "Zn 3d": {"electrons_per_atom": 10.0, "centre_eV": -7.8, "lower_mark_eV": -8.3, "upper_mark_eV": -7.1}, "N 2p": {"electrons_per_atom": 4.4, "centre_eV": -5.72, "lower_mark_eV": -7.6, "upper_mark_eV": -2.5}}, "states_at_the_fermi_level_per_eV_per_atom": 0.45, "mean_states_per_eV_per_atom_in_ranges_from_the_fermi_level": {"−1.5 to 0 eV": 0.45, "−0.3 to 0 eV": 0.37, "0 to 0.3 eV": 0.61, "0 to 1.5 eV": 0.54}, "shares_at_the_fermi_level_percent": {"Mn 3d": 75, "N 2p": 4, "Zn 3d": 1, "the rest": 21}, "states_at_the_fermi_level_per_eV_per_atom_of_its_element": {"Mn 3d": 0.67, "Zn 3d": 0.01, "N 2p": 0.11}}, "ground_state": {"method": "r²SCAN", "program": "our DFT code", "energy_above_hull_meV_per_atom": 22, "magnetic_order": "antiferromagnetic", "kind_of_order_is_decided_in_this_method": false}, "notes_on_the_results": {"notes": ["Within 1.5 eV of the Fermi level the density of states, per eV and atom and averaged over about 0.1 eV, is highest (0.68) at +1.40 eV. Within 1.5 eV of the Fermi level it is lowest (0.28) at +0.45 eV.", "The remaining notes are on the crystal's structure and ground state.", "The magnetic order is undecided, since the lowest states are too close to rank with confidence.", "A non-collinear magnetic order, of which none was calculated, is likely to be lower.", "In its magnetic order, a distortion strains the crystal by up to 0.3% and shifts atoms by up to 0.04 Å, which is averaged out in the structure that is given."]}, "run_times": {"this_property": ["Our DFT code, r²SCAN single point with density of states (24 atoms, 6×6×6 k-mesh, 10×10×10 k-mesh for the density of states, spin-polarised): 3.3 min on 16 vCPUs (AMD EPYC)."]}}